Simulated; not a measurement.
{"film": "amorphous InGaZnO₄ of low density (5.24 g/cm³)", "defect": "an oxygen vacancy", "series": "Oxygen vacancies in amorphous InGaZnO₄ of low density (5.24 g/cm³), from site to site", "method": "Plane-wave PAW DFT in our DFT code, at the one k-point (¼, ¼, ¼) and at the film's own fixed lattice. r²SCAN found the structures, with the middle of a smooth cutoff at 330 eV in the searches and then at 540 eV. HSE06, DD-PBE0 and HISS are single points at those structures, at 510 eV. DD-PBE0 has 1/ε∞ = 0.307 of exact exchange, by the film's calculated ε∞, and HISS is a double range-separated hybrid. An even number of electrons was relaxed without spin, and then tested for a lower magnetic state in r²SCAN, but in the hybrids only at saddles with a narrow gap. \"HSE06, relaxed\" is no single point, but has each structure converged again in HSE06. At each charge DFT relaxed starting structures about the site, and for a full shell that stayed there a learned potential proposed more. The lowest form at the site was taken, which needn't be the lowest in the cell. Where hops were searched, it then settled, step by step, into any lower minimum that it reaches with its electrons kept, either over less than 0.2 eV or, if that minimum is no hop away, by a way no higher than its lowest hop. Values are for the settled form unless they say otherwise. A vacancy lies at that O site of the perfect film which is left over when all O are matched to those by the least movement, so it can move while trapped electrons stay on some of the same metals. An ionised one often settles at another site, and its main level then includes that move. Annealing, which wasn't done, would let an ionised one find lower sites and the glass close up further about it, and so raise its levels. A formation energy has the Fermi level at the conduction edge, counts O from ½O₂ and H from ½H₂ at rest, and has Kumagai and Oba's correction for a charge's images. A level (q/q′) is the Fermi level at which those charges tie. Levels are counted from the same method's conduction edge in the perfect cell, with its atoms at rest, so a negative one is in the gap and a positive one in the band. That edge is at Γ, from a 2×2×2 mesh. Electrons that spread over more than a quarter of the atoms are the band's, and give no value. Atoms' shares and charges, lengths and harmonic wavenumbers are r²SCAN's. A free energy adds the ideal gas and three modes for each atom that comes or goes, and no other change in the film's vibrations or edges. To see whether the glass itself had relaxed, each full shell's form was undone, with any missing O put back in the best of up to 25 holes. A form one hop away wasn't, and may include such a gain. It's the end of one of the lowest few hops, and others may end lower. In, Ga and Zn count as bonded to O within 2.65, 2.35 and 2.5 Å, and to H within 2.45, 2.2 and 2.25. A bond to O is broken or made if it passes that by 0.15 Å on both sides. Coordinates are in Å from the O, the vacant site, the H or the middle of two H.", "film's_making": "The film is modelled by 8 cubic, periodic and stoichiometric cells of 168 atoms, with no surface and no hydrogen of their own. A learned potential cooled each from a melt, at 10 K/ps from 1,900 to 700 K, in a swollen box that it then released, which left it less dense, with wider voids. r²SCAN relaxed the cells to zero pressure, though a cube keeps a shear stress of about 1 GPa, and aged them: it put a vacancy (neutral, and +2) or a proton at each O, or a hydride beside each metal atom, relaxed, undid that and relaxed again, and kept any form that was over 0.04 eV lower with no O–O or metal–metal bond. A wider search can still find lower ones. A sputtered or ALD film isn't made so, and its structure may differ.", "known_errors": "At 34 sites r²SCAN's search was repeated with twice the effort and another seed. Of their 60 forms, 49 kept their energy within 0.05 eV. Seven came out lower, by up to 0.4 eV (about 30% of r²SCAN's gap), and four higher, by up to 0.75. Forms in five compositions were relaxed again in cells eight times as large, in r²SCAN at the lower cutoff and with no new search. Some bare vacancies then gave their electrons to the band, and fell by 0.4 to 1.5 eV (30% of r²SCAN's gap or more), so the small cell can hold forms that a film wouldn't. They were all three neutral ones whose filled level lay within 0.3 eV of the conduction edge, three of 13 from there to 0.7, and seven of nine at +1 within 0.6, but none of 13 deeper forms. With electrons kept at the defect, 39 levels moved by 0.05 eV (root mean square; 4% of that gap), and 81 formation energies by 0.06, but 20 others, in which more than five atoms move over 0.5 Å, by 0.18 (15%). At the same structures, 16 r²SCAN levels differed in VASP by 0.04 eV, and 40 formation energies by 0.07 (root mean squares; 3 and 5% of the gap). From each method's conduction edge, 29 levels lay on average 0.57 eV higher in r²SCAN than in the RPA with G₀W₀'s edge, and 0.40 higher in HSE06 (19 and 14% of G₀W₀'s gap). DD-PBE0's and HISS's differed from the RPA's by 2 and 5% of it (root mean squares), though their gaps are 17% wider. Where the ionised vacancy barely stays at its site, how far it settles depends on the search. ", "lab_check": "We found no measured thermodynamic level or formation energy of this defect in an amorphous film, so those and their trends with composition are unchecked. In crystalline ZnO, each method makes the vacancy deep, with no stable +1 charge, as is observed. Its filled level's depth there was 32% (1.0 eV) less than its absorption peak's energy in HSE06, which misses our bar of 0.8 eV, and 9 to 11% less in DD-PBE0 and HISS. With no bar set, 53 neutral vacancies' filled levels in amorphous InGaZnO₄ were compared with the mean optical depths of states in two sorts of transistor, which were put down to vacancies only by comparison with DFT. On average HSE06's were 17 and 31% too shallow, DD-PBE0's 36 and 13% too deep, and HISS's within 15%. HSE06's gap of amorphous InGaZnO₄ is 21% under measured ones, and DD-PBE0's and HISS's are 8 to 9% over.", "cell": {"atoms": "In24 Ga24 Zn24 O96", "side_Å": 13.49, "film's_density_g/cm³": 5.24}, "site": "cell 6, site 162 (InZn2), an O that was chosen at random, apart from its cell's others", "that_O_in_the_perfect_film": {"its_metals_(and_how_many_O_each_has)": "Zn at 1.89 Å (4 O), Zn at 1.99 Å (4 O), In at 2.08 Å (5 O)", "Bader_charge_e": -1.24, "electron's_potential_energy_over_the_mean_at_O_eV": 0.58, "atoms_within_3.5_Å_xyz": "O 0.00 0.00 0.00; Zn -0.57 -1.50 -1.00; Zn 1.96 0.28 0.26; In -1.22 1.53 -0.72; O 0.60 2.52 -0.94; O -1.26 -0.65 -2.63; O 1.31 -2.43 -1.23; O 2.56 -1.29 1.31; Ga 1.61 -2.68 0.63; O 2.99 0.04 -1.57; O 2.55 1.91 1.16; Ga 1.26 3.10 0.69; O -3.19 0.60 -1.07; O 0.09 -3.08 1.59"}, "cell's_gap_eV": {"r²SCAN": 1.4, "HSE06": 2.55, "DD-PBE0": 3.81, "HISS": 3.44, "HSE06, relaxed": 2.63}, "calculated_static_permittivity_in_the_correction": 10.0, "charges": [{"charge": "+2", "starting_structures": "26", "film's_change": {"furthest_move": "O by 1.13 Å", "move_over_0.5_Å": "4 O, 1 In and 1 Zn", "bonds_broken": "2 In–O, 1 Ga–O and 3 Zn–O", "bonds_made": "2 In–O and 3 Zn–O"}, "atoms_within_3.5_Å_xyz": "O 0.68 1.82 -0.76; Zn -0.67 -1.80 -1.06; In -1.36 1.65 -1.03; O -0.25 -2.21 0.95; O -1.27 -0.51 -2.37; Zn 2.89 0.21 0.21; O 1.29 -2.32 -1.28; Ga 1.53 -2.59 0.59; Ga 1.25 2.73 0.75; O 2.71 -1.38 1.27; O 2.75 1.79 1.21", "formation_energy_eV": {"r²SCAN": 3.26, "HSE06": 3.48, "DD-PBE0": 4.59, "HISS": 4.41, "HSE06, relaxed": 3.51}, "of_which_the_images'_correction_in_r²SCAN_eV": 0.52, "a_lower_form_one_hop_away": {"hop": "the vacancy moves", "barrier_in_r²SCAN_eV": 1.12, "formation_energy_eV": {"r²SCAN": 2.91, "HSE06": 3.17, "DD-PBE0": 4.25, "HISS": 4.08, "HSE06, relaxed": 3.24}}}, {"charge": "+1", "starting_structures": "3", "trapped_electrons": {"of_the_highest_filled_level": "In with 4 O has 21% (and gains 0.31 e), Zn with 4 O has 6% (and gains 0.05 e)", "closest_of_those_metals": "In–Zn at 3.36 Å, against 3.11 in the perfect film"}, "film's_change": {"furthest_move": "O by 1.08 Å", "move_over_0.5_Å": "1 O and 1 Zn", "bonds_broken": "1 Zn–O", "bonds_made": "1 Zn–O"}, "trapped_electrons'_Kohn–Sham_level_eV": {"r²SCAN": -0.27, "HSE06": -0.55, "DD-PBE0": -1.46, "HISS": -0.79, "HSE06, relaxed": -0.86}, "formation_energy_eV": {"r²SCAN": 3.34, "HSE06": 3.39, "DD-PBE0": 4.04, "HISS": 4.09, "HSE06, relaxed": 3.41}, "of_which_the_images'_correction_in_r²SCAN_eV": 0.16}, {"charge": "0", "starting_structures": "31", "trapped_electrons": {"of_the_highest_filled_level": "In with 3 O has 28% (and gains 0.77 e), Zn with 3 O has 20% (and gains 0.35 e)", "closest_of_those_metals": "In–Zn at 2.65 Å, against 3.11 in the perfect film"}, "film's_change": {"furthest_move": "Zn by 0.91 Å", "move_over_0.5_Å": "1 Zn and 1 In", "bonds_broken": "1 In–O"}, "atoms_within_3.5_Å_xyz": "In -1.20 1.20 -0.14; Zn -0.67 -1.27 -0.93; O 0.60 2.28 -0.88; O 1.25 -2.22 -1.17; Zn 2.89 0.27 0.29; O -1.29 -0.67 -2.67; Ga 1.58 -2.60 0.65; O 2.70 -1.31 1.32; Ga 1.32 2.93 0.68; O 0.07 -2.92 1.62; O -3.23 0.60 -1.08", "trapped_electrons'_Kohn–Sham_level_eV": {"r²SCAN": -1.09, "HSE06": -1.68, "DD-PBE0": -2.74, "HISS": -2.15, "HSE06, relaxed": -1.73}, "formation_energy_eV": {"r²SCAN": 3.13, "HSE06": 2.86, "DD-PBE0": 2.97, "HISS": 3.24, "HSE06, relaxed": 2.86}}], "level_(+2/0)_from_the_conduction_edge_eV": {"r²SCAN": -0.07, "HSE06": -0.31, "DD-PBE0": -0.81, "HISS": -0.58, "HSE06, relaxed": -0.33}, "that_level_with_the_lower_forms_one_hop_away_eV": {"r²SCAN": 0.11, "HSE06": -0.16, "DD-PBE0": -0.64, "HISS": -0.42, "HSE06, relaxed": -0.19}, "stable_charge_at_the_conduction_edge,_before_any_hop": {"r²SCAN": "0", "HSE06": "0", "DD-PBE0": "0", "HISS": "0", "HSE06, relaxed": "0"}, "those_methods_agree_on_it": true, "levels_with_every_charge_at_the_chosen_site_eV": {"(+2/+1)": {"r²SCAN": 0.09, "HSE06": -0.09, "DD-PBE0": -0.55, "HISS": -0.31, "HSE06, relaxed": -0.1}, "(+1/0)": {"r²SCAN": -0.22, "HSE06": -0.53, "DD-PBE0": -1.07, "HISS": -0.86, "HSE06, relaxed": -0.56}}, "correlation_energy_U_there,_the_second_electron's_level_less_the_first's_eV": {"r²SCAN": -0.3, "HSE06": -0.44, "DD-PBE0": -0.51, "HISS": -0.55, "HSE06, relaxed": -0.46}, "repeats": [{"method": "Exact exchange with RPA correlation in our DFT code, on r²SCAN's orbitals, with a screening cutoff of 200 eV and at the same k-point and structures. The program warns of so coarse a mesh, but in one InGaZnO₄ cell a 2×2×2 one moved a level and two barriers by under 0.01 eV (about 1% of a barrier). The gap and the edge are G₀W₀'s, on r²SCAN, with a 2×2×2 mesh and a screening cutoff of 100 eV, and the images' correction is r²SCAN's.", "cell's_gap_eV": 3.16, "level_(+2/0)_from_the_conduction_edge_eV": -0.7}], "notes": ["At charge +2, it settled further once its search was pooled with another in this cell.", "At charge +1, in r²SCAN and HSE06, the highest filled level lies over the conduction edge or within 0.6 eV of it, so in a larger cell the band may take its electrons.", "In r²SCAN, the other charge is the stable one after that hop."], "note_on_the_runs": "A run of rough relaxations has up to four, with the time of all and the steps of the longest.", "run_times": ["rough r²SCAN relaxations of a search, in our DFT code, 22 runs (167 to 168 atoms): 49 to 519 s each on 8 vCPUs (AMD EPYC).", "relaxations with a learned potential, and not DFT, 2 runs (167 atoms): 5 to 7 s each on one shared H100.", "rough r²SCAN relaxations of a search, in our DFT code, 7 runs (168 atoms): 223 to 1,346 s each on 4 vCPUs (AMD EPYC, AMD EPYC 9755, Intel Xeon).", "r²SCAN relaxation and single point, in our DFT code, 5 runs (167 to 168 atoms): 252 to 571 s each on 8 vCPUs (AMD EPYC, AMD EPYC 9755).", "single points in HSE06, DD-PBE0, HISS, with the search for lower states, in our DFT code (167 atoms): 63 s on one H100.", "HSE06 relaxation and single point, in our DFT code (167 atoms): 24 s on one H100.", "single points in HSE06, DD-PBE0, HISS, with the search for lower states, in our DFT code, 3 runs (167 to 168 atoms): 39 to 82 s each on one H200.", "HSE06 relaxation and single point, in our DFT code, 3 runs (167 to 168 atoms): 26 to 47 s each on one H200.", "the molecule O₂ in each method, in our DFT code (2 atoms): 46 s on one H200.", "r²SCAN force constants by finite differences, in our DFT code (168 atoms): 369 s on 8 vCPUs (AMD EPYC).", "single point with r²SCAN, then GW, in our DFT code (168 atoms): 46 s on one H200.", "single point with r²SCAN, then the RPA, in our DFT code (167 atoms): 350 s on one H100.", "single point with r²SCAN, then the RPA, in our DFT code (167 atoms): 112 s on one H200.", "single points in r²SCAN, HSE06, DD-PBE0, HISS, with the search for lower states, in our DFT code (168 atoms): 127 s on one H200.", "single points in HSE06, with the search for lower states, in our DFT code (168 atoms): 37 s on one H200."]}